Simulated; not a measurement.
{"series": "Loss of CO from Ga(CO)Z3 as a neutral molecule, in the gas", "what_changes": "the ligand Z, which stays", "about": "These values are gathered from the members' own records, and the series may have further members that aren't given here. A pair of members is compared in the methods that have both. The methods disagree on it if two put it in opposite orders, each by more than any stated margin, and it's otherwise too close to tell if one is within that margin. Signs are counted likewise. A percentage is null where the mean size is within the margin. Agreement between methods doesn't show that they're right.", "quantities": [{"quantity": "the reaction's enthalpy at 298 K, in kJ/mol", "methods_and_checks": ["Single points, in Gaussian bases, on PBE0-D3(BJ) structures, with shared vibrational and spin–orbit terms. CCSD(T) is in a triple-zeta basis, with MP2's correction to quadruple zeta. A member may never have been made. The check that follows covers only the members that are marked as within it. On 25 measured binding enthalpies of neutral ligands (mostly CO on transition metals, and amines and ethers on group 13), ωB97M-V is off by a mean of 13 kJ/mol (12%), and misses the marks that were set beforehand."], "members": [{"member": "GaH3(CO) (Z = H)", "note": "It's within the check.", "ωB97M-V": 27.0, "PBE0-D3(BJ)": 38.3, "r²SCAN-D4": 44.6, "ωB97M(2)": 31.1, "CCSD(T)": 29.4}, {"member": "GaMe3(CO) (Z = Me)", "note": "It's within the check.", "ωB97M-V": 14.3, "PBE0-D3(BJ)": 18.6, "r²SCAN-D4": 21.2, "ωB97M(2)": 16.5, "CCSD(T)": 15.7}, {"member": "GaEt3(CO) (Z = Et)", "note": "It's within the check.", "ωB97M-V": 17.8, "PBE0-D3(BJ)": 21.7, "r²SCAN-D4": 24.8, "ωB97M(2)": 19.7, "CCSD(T)": 18.6}, {"member": "GaF3(CO) (Z = F)", "note": "It's within the check.", "ωB97M-V": 45.8, "PBE0-D3(BJ)": 49.7, "r²SCAN-D4": 53.5, "ωB97M(2)": 49.1, "CCSD(T)": 48.3}, {"member": "GaCl3(CO) (Z = Cl)", "note": "It's within the check.", "ωB97M-V": 27.4, "PBE0-D3(BJ)": 32.6, "r²SCAN-D4": 34.3, "ωB97M(2)": 30.4, "CCSD(T)": 27.9}, {"member": "GaBr3(CO) (Z = Br)", "note": "It's within the check.", "ωB97M-V": 22.1, "PBE0-D3(BJ)": 27.9, "r²SCAN-D4": 29.2, "ωB97M(2)": 25.2, "CCSD(T)": 23.1}], "agreement": {"margin": 4.0, "all methods": {"on_each_member's_sign": {"agree": 6, "disagree": 0}, "on_each_pair's_order": {"agree": 13, "disagree": 0, "too_close_to_tell": 2}}, "PBE0-D3(BJ) against ωB97M-V": {"on_each_member's_sign": {"agree": 6, "disagree": 0}, "on_each_pair's_order": {"agree": 13, "disagree": 0, "too_close_to_tell": 2}, "mean_difference": 5.73, "mean_absolute_difference_as_percent_of_the_mean_size": 22.3, "mean_absolute_difference_in_changes_between_members_as_percent_of_their_mean_size": 22.8}, "r²SCAN-D4 against ωB97M-V": {"on_each_member's_sign": {"agree": 6, "disagree": 0}, "on_each_pair's_order": {"agree": 13, "disagree": 0, "too_close_to_tell": 2}, "mean_difference": 8.87, "mean_absolute_difference_as_percent_of_the_mean_size": 34.5, "mean_absolute_difference_in_changes_between_members_as_percent_of_their_mean_size": 29.3}, "ωB97M(2) against ωB97M-V": {"on_each_member's_sign": {"agree": 6, "disagree": 0}, "on_each_pair's_order": {"agree": 13, "disagree": 0, "too_close_to_tell": 2}, "mean_difference": 2.93, "mean_absolute_difference_as_percent_of_the_mean_size": 11.4, "mean_absolute_difference_in_changes_between_members_as_percent_of_their_mean_size": 7.5}, "CCSD(T) against ωB97M-V": {"on_each_member's_sign": {"agree": 6, "disagree": 0}, "on_each_pair's_order": {"agree": 13, "disagree": 0, "too_close_to_tell": 2}, "mean_difference": 1.43, "mean_absolute_difference_as_percent_of_the_mean_size": 5.6, "mean_absolute_difference_in_changes_between_members_as_percent_of_their_mean_size": 7.9}}}, {"quantity": "the length of the bond that breaks, in Å", "methods_and_checks": ["Relaxed in PBE0-D3(BJ), in the DFT code. On 33 measured gas-phase bond lengths, PBE0-D3(BJ) is off by a mean of 0.009 Å (0.5%), and passes the marks that were set beforehand."], "members": [{"member": "GaH3(CO) (Z = H)", "PBE0-D3(BJ)": 2.214}, {"member": "GaMe3(CO) (Z = Me)", "PBE0-D3(BJ)": 2.413}, {"member": "GaEt3(CO) (Z = Et)", "PBE0-D3(BJ)": 2.381}, {"member": "GaF3(CO) (Z = F)", "PBE0-D3(BJ)": 2.27}, {"member": "GaCl3(CO) (Z = Cl)", "PBE0-D3(BJ)": 2.312}, {"member": "GaBr3(CO) (Z = Br)", "PBE0-D3(BJ)": 2.308}]}]}